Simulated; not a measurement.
{"formula": "NiRhZn4", "space_group": "C2/m", "property": "plasma frequency and Fermi velocity", "method": {"name": "r²SCAN", "program": "The DFT code and BoltzTraP2 26.3.1", "known_error": "In our tests on 28 metals, its plasma frequencies missed the measured ones by 13% in the median and were mostly too high, most of all in the magnets Fe and FeSn, at 1.7 and 2.6 times the measured."}, "notes": ["BoltzTraP2 interpolated the bands from 2018 irreducible k-points. The sums over the Fermi surface are at 300 K, without spin–orbit coupling. The plasma frequency is Drude's, unscreened. All electrons are taken to have one mean free path λ, which isn't calculated. Correlations that make electrons heavier are left out."], "values": {"plasma_frequency_eV": 6.12, "rms_fermi_velocity_1e5_m_per_s": 7.57, "resistivity_times_mean_free_path_1e-16_ohm_m2": 10.4, "lowest_plasma_frequency_eV": 4.42, "highest_plasma_frequency_eV": 7.07, "resistivity_times_mean_free_path_along_best_axis_1e-16_ohm_m2": 8.37, "resistivity_times_mean_free_path_along_worst_axis_1e-16_ohm_m2": 19.0}, "structure": {"cell": {"a": 8.483, "b": 3.5, "c": 5.51, "beta": 108.87}, "sites": [["Ni", "2a", 0, 0, 0], ["Rh", "2c", 0, 0, 0.5], ["Zn", "4i", 0.3374, 0, 0.1621], ["Zn", "4i", 0.3385, 0, 0.6763]], "relaxed_in": "r²SCAN", "starting_structure": "a calculated one from the Alexandria database"}, "ground_state": {"method": "r²SCAN", "program": "dft", "energy_above_hull_meV_per_atom": 72, "magnetic_order": "none"}, "notes_on_the_results": {"notes": ["The plasma frequency is 7.07 eV at 8° from the normal to the bc plane, 6.55 along b and 4.42 at 8° from c, with a root mean square of 6.12. On their own k-mesh, these sums have 0.32 states per eV and atom at the Fermi level.", "The resistivity times λ is 8.37 × 10⁻¹⁶ Ω m² at 8° from the normal to the bc plane, 8.63 along b and 19.0 at 8° from c, with a harmonic mean of 10.4."]}, "run_times": {"this_property": ["r²SCAN single point with band energies (6 atoms, 576 k-points, bands at 262 k-points): 14 s on 4 vCPUs (AMD EPYC).", "r²SCAN single point with band energies, 4 runs (6 atoms, 576 k-points): from 5 s (bands at 320 k-points) to 18 s (bands at 2,018 k-points) on 16 vCPUs (AMD EPYC), summing to 40 s.", "BoltzTraP2, band interpolation and Boltzmann transport, 3 runs (6 atoms, 4 bands): from 13 s (262 irreducible k-points) to 24 s (2,018 irreducible k-points) on 4 vCPUs (AMD EPYC), summing to 50 s.", "Together these used 15 vCPU-minutes."]}}